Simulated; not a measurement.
{"formula": "Ca2Bi", "space_group": "I4/mmm", "property": "Seebeck coefficient against doping and temperature", "of": {"carriers": "holes"}, "method": {"name": "Boltzmann equation at a constant relaxation time, on r²SCAN's bands with spin–orbit coupling and without rVV10", "program": "The DFT code and BoltzTraP2 26.3.1", "known_error": "In our tests on six undoped semimetals at 300 K, it had the wrong sign in four, and missed the measured coefficients by 9 to 177 μV/K. In later tests with the DFT code on ScAs and WSi₂, whose bands overlap by over 1 eV, it had the right signs, and missed their small coefficients by up to 7 μV/K. In our tests on 18 doped crystals with gaps under 1 eV in r²SCAN, it missed 76 measured coefficients by 24 μV/K in the median, and nine in ten by under 100."}, "notes": ["BoltzTraP2 interpolated the bands from 115 k-points that symmetry leaves distinct, and misses further points near the edges by about 1 meV.", "The undoped values hang on the gap, and the coefficient above all on the assumption that electrons and holes have the same relaxation time.", "Each mass is that of one parabolic band with as many holes and the same conductivity or Seebeck coefficient. Those are of the holes alone, and count the undoped crystal's own among them.", "The values without an axis are for grains of all orientations side by side.", "While one sign of carrier conducts, the coefficient depends on how the relaxation time changes with energy, and not on its length. The second set of values has scattering in proportion to the density of states, which in doped crystals missed measurements by more, nearly always falling short, and sometimes had the wrong sign.", "Doping only moves the Fermi level in the static crystal's bands, which is crude at 10²¹ per cm³. Phonon drag and polarons are left out, and whether the crystal can be so doped or so heated isn't calculated.", "The remaining notes are on the crystal's structure and ground state.", "Without spin–orbit coupling, the gap in r²SCAN+rVV10 of a compound of Pb, Bi or Po can be far wider than the real one, as it is in PbTe and Bi₂Te₃."], "caution": "Some of these results are doubtful; see the notes after them.", "structure": {"cell": {"a": 4.811, "c": 16.891}, "sites": [["Ca", "4c", 0, 0.5, 0], ["Ca", "4e", 0, 0, 0.1741], ["Bi", "4e", 0, 0, 0.3635]], "relaxed_in": "r²SCAN+rVV10", "starting_structure": "a calculated one from the Materials Project"}, "values": {"net_doping_per_cm3": [1e+18, 1e+19, 1e+20, 1e+21], "seebeck_coefficient_microvolt_per_K": {"300 K": [-49, 168, 231, 77], "600 K": [-92, -80, 47, 123], "900 K": [-101, -99, -69, 102]}, "seebeck_coefficient_with_scattering_by_density_of_states_microvolt_per_K": {"300 K": [-227, -86, 146, 18], "600 K": [-196, -197, -174, 41], "900 K": [-164, -165, -173, -79]}, "seebeck_coefficient_by_axis_microvolt_per_K": {"a": {"300 K": [-101, 122, 229, 80], "600 K": [-120, -110, 11, 129], "900 K": [-117, -115, -91, 98]}, "c": {"300 K": [267, 346, 238, 69], "600 K": [204, 212, 235, 102], "900 K": [128, 132, 157, 114]}}, "conductivity_over_relaxation_time_1e18_per_ohm_m_s": {"300 K": [0.31, 0.34, 1.8, 12], "600 K": [2.6, 2.6, 2.4, 8.5], "900 K": [6.1, 6.0, 5.4, 7.4]}, "conductivity_over_relaxation_time_by_axis_1e18_per_ohm_m_s": {"a": {"300 K": [0.4, 0.4, 2.0, 13], "600 K": [3.6, 3.5, 3.0, 9.7], "900 K": [8.6, 8.4, 7.4, 9.0]}, "c": {"300 K": [0.13, 0.21, 1.4, 9.7], "600 K": [0.69, 0.72, 1.2, 6.1], "900 K": [1.2, 1.2, 1.4, 4.2]}}, "undoped_seebeck_coefficient_microvolt_per_K": {"300 K": -75, "600 K": -93, "900 K": -102}, "undoped_seebeck_coefficient_with_scattering_by_density_of_states_microvolt_per_K": {"300 K": -237, "600 K": -196, "900 K": -164}, "undoped_seebeck_coefficient_by_axis_microvolt_per_K": {"a": {"300 K": -124, "600 K": -121, "900 K": -117}, "c": {"300 K": 249, "600 K": 204, "900 K": 128}}, "undoped_conductivity_over_relaxation_time_1e18_per_ohm_m_s": {"300 K": 0.32, "600 K": 2.6, "900 K": 6.1}, "undoped_conductivity_over_relaxation_time_by_axis_1e18_per_ohm_m_s": {"a": {"300 K": 0.41, "600 K": 3.6, "900 K": 8.6}, "c": {"300 K": 0.13, "600 K": 0.68, "900 K": 1.2}}, "undoped_carriers_of_each_sign_per_cm3": {"300 K": 5.8e+18, "600 K": 5.9e+19, "900 K": 1.6e+20}, "fermi_level_below_the_valence_band_top_eV": {"300 K": [-0.08, -0.06, 0.0, 0.09], "600 K": [-0.11, -0.11, -0.07, 0.06], "900 K": [-0.15, -0.14, -0.12, 0.02]}, "conductivity_mass_in_electron_masses": {"300 K": [1.5, 1.5, 1.6, 2.4], "600 K": [2.6, 2.6, 2.6, 3.4], "900 K": [3.7, 3.7, 3.8, 4.4]}, "seebeck_mass_in_electron_masses": {"300 K": [2.8, 2.8, 2.8, 2.7], "600 K": [2.7, 2.7, 2.7, 2.5], "900 K": [2.5, 2.5, 2.4, 2.3]}, "highest_power_factor_over_relaxation_time_1e10_W_per_m_K2_s": {"300 K": 12, "600 K": 13, "900 K": 7.6}, "doping_at_that_power_factor_per_cm3": {"300 K": 3e+20, "600 K": 8e+20, "900 K": 1e+21}, "seebeck_coefficient_at_that_power_factor_microvolt_per_K": {"300 K": 162, "600 K": 138, "900 K": 102}, "gap_of_these_bands_eV": 0.13}, "ground_state": {"method": "r²SCAN+rVV10", "program": "dft", "energy_above_hull_meV_per_atom": 0, "magnetic_order": "none"}, "notes_on_the_results": {"notes": ["The undoped crystal's own electrons and holes change the coefficient by 10 μV/K or more up to 10¹⁹ per cm³ at 300 K, up to 10²⁰ at 600 K and up to 10²¹ at 900 K, and the second set's often at heavier doping and lower temperature too. Those values, of which some even have their sign reversed, hang on the gap, and on giving electrons and holes the same relaxation time. r²SCAN usually makes a gap too narrow. HSE06 gives these bands a gap of 0.44 eV.", "The bands have a gap of 0.13 eV, against a gap of 0.14 eV without spin–orbit coupling. A narrow gap or an overlap can change much with the method, and these results with it.", "Within 0.3 eV of their top, the valence bands have maxima at a point near k = (0.33, 0.33, 1) (4 valleys). Here k is in the reciprocal axes of the conventional cell. Valleys with a barrier of under 15 meV between them count as one.", "The highest power factor is sought among the dopings of 10¹⁷ to 10²¹ per cm³ that give the coefficient the carriers' own sign, and leave the Fermi level within 0.5 eV of the gap. At 900 K it is still rising at one of those limits."]}, "run_times": {"this_property": ["r²SCAN single point, 2 runs (6 atoms): 4 s (75 k-points) and 11 s (243 k-points) on 4 vCPUs (AMD EPYC).", "r²SCAN single point with band energies, 2 runs (6 atoms, 147 k-points): 6 s (bands at 10 k-points) and 13 s (bands at 67 k-points) on 4 vCPUs (AMD EPYC).", "r²SCAN+SOC single point with band energies, 3 runs (6 atoms, 100 k-points): from 10 s (bands at 30 k-points) to 18 s (bands at 78 k-points) on 16 vCPUs (AMD EPYC), summing to 41 s.", "BoltzTraP2, band interpolation and Boltzmann transport (6 atoms, 6 bands, 115 irreducible k-points): 3 s on 4 vCPUs (Intel Xeon).", "BoltzTraP2, band interpolation and search for valleys (6 atoms, 6 bands, 115 irreducible k-points): 2 s on 4 vCPUs (Intel Xeon).", "Together these used 14 vCPU-minutes."]}}